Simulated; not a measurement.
{"formula": "GaS", "space_group": "P6_3/mmc", "property": "the elastic constants, and the bulk, shear and Young's moduli", "method": {"name": "small strains, starting from the crystal as relaxed in PBE+D3", "program": "our DFT code", "run_in": "PBE+D3", "as_run": ["Our DFT code strained the relaxed crystal, in PBE+D3."], "by_quantity": ["bulk modulus: PBE+D3, Hill's mean"], "in_general": "The cell is strained slightly along each independent direction, its atoms are relaxed, and the elastic constants are read from the stresses, in the ground state's own method and magnetic order. The moduli are Hill's means for a dense polycrystal at 0 K. They say how a perfect crystal gives at first, and nothing of when it yields or breaks. Our DFT code, VASP or ABINIT gives the forces and stresses, and our own scripts fit the constants to them. Outside our DFT code they also relax the atoms, and they correct VASP's stress for its cutoff."}, "notes": ["Our DFT code strained the relaxed crystal, in PBE+D3."], "caution": "Some of these results are doubtful; see the notes after them.", "values": {"bulk_modulus_in_GPa": 34, "shear_modulus_in_GPa": 21, "Young's_modulus_in_GPa": 53}, "structure": {"cell": {"a": 3.59, "c": 15.446}, "sites": [["Ga", "4f", "1/3", "2/3", 0.1708], ["S", "4f", "1/3", "2/3", 0.6003]], "relaxed_in": "PBE+D3", "starting_structure": "a measured one from the Crystallography Open Database"}, "notes_on_the_results": {"notes": ["Elastic constants in GPa (atoms relaxed under strains of about 1%, x along a and y in the plane of a and b): C₁₁ = 111, C₁₂ = 28.3, C₁₃ = 9.7, C₃₃ = 38.9, C₄₄ = 9.5.", "A polycrystal, by Hill's mean: bulk modulus 34.5 GPa, shear modulus 21.4 GPa, Young's modulus 53.2 GPa, Poisson's ratio 0.24. The crystal is so anisotropic that the mean is only a rough guide, since Reuss's and Voigt's bounds put the shear modulus between 16.4 and 26.3 GPa."]}, "run_times": {"this_calculation": ["Our DFT code, PBE+D3 relaxation in a fixed cell for the elastic constants, 5 runs (8 atoms, 128 k-points): from 3 s (2 steps) to 27 s (5 steps) on 4 vCPUs, summing to 63 s."]}}